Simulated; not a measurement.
{"formula": "CeNiPaS4", "space_group": "P-1", "property": "band gap", "method": {"name": "HSE06, without phonons or spin–orbit coupling", "program": "dft", "known_error": "We have no test on such magnets, and in our tests on 44 magnetic insulators of 3d metals HSE06 missed the measured gap by 0.7 eV on average."}, "notes": ["The least direct gap is taken within one spin.", "Spin–orbit coupling, which is left out, splits the 5f bands of protactinium, and may change this gap markedly.", "HSE06 with spin–orbit coupling isn't set up here for magnets.", "Coordinates of k are in the reciprocal axes of the conventional cell.", "The remaining notes are on the crystal's structure and ground state.", "Few compounds of Pa have been made, so a missing competing phase is likelier than usual.", "r²SCAN leaves the 4f electron of trivalent Ce at the Fermi level, which can make an insulator a metal. A partly filled 4f shell has several states in r²SCAN, and a calculation can end in one that is up to 0.1 eV per atom above the lowest.", "The ground state's two gaps alone don't show whether spin–orbit coupling has inverted the bands.", "r²SCAN can choose the wrong magnetic order, or give one to a crystal that really has none."], "caution": "Some of these results are doubtful; see the notes after them.", "structure": {"cell": {"a": 6.317, "b": 6.513, "c": 7.678, "alpha": 90.68, "beta": 106.82, "gamma": 99}, "sites": [["Ce", "2i", 0.2293, 0.2912, 0.0535], ["Ni", "2i", 0.2419, 0.7274, 0.3251], ["Pa", "2i", 0.2273, 0.3048, 0.555], ["S", "2i", 0.0318, 0.9819, 0.276], ["S", "2i", 0.0339, 0.5352, 0.7494], ["S", "2i", 0.4531, 0.7145, 0.606], ["S", "2i", 0.4559, 0.7308, 0.1375]], "relaxed_in": "r²SCAN", "starting_structure": "a calculated one from the Alexandria database"}, "values": {"band_gap_eV": 0.35, "gap_type": "indirect", "valence_top_at": "Γ", "conduction_bottom_at": "zone-boundary point k = (0.5, 0, 0)", "least_direct_gap_eV": 0.46, "least_direct_gap_at": "zone-boundary point k = (0.5, 0, 0)", "band_gap_with_spin_orbit_eV": null}, "ground_state": {"method": "r²SCAN", "program": "dft", "energy_above_hull_meV_per_atom": 47, "band_gap_eV": 0.07, "band_gap_with_spin_orbit_eV": 0.07, "magnetic_order": "ferromagnetic", "kind_of_order_is_decided_in_this_method": false}, "notes_on_the_results": {"notes": ["Both edges belong to the majority spin.", "HSE06's state is the lower of two that were found with the d or f orbitals filled differently, by 34 meV per atom.", "The moments change markedly in HSE06: one on Ni is 0.89 μB, against 0.08 μB in r²SCAN.", "The remaining notes are on the crystal's structure and ground state.", "The crystal's relaxation began in space group P2_1/m with 14 atoms in the primitive cell, and didn't keep that symmetry.", "The magnetic order is undecided, since the lowest states are too close to rank with confidence."]}, "run_times": {"this_property": ["HSE06 single point with band energies, 3 runs (14 atoms, 24 k-points, spin-polarised): from 14 min to 76 min (both of those: bands at 6 k-points) on 16 vCPUs (Intel Xeon), summing to 1.8 h.", "PBEsol+U single point, with its SCF unconverged, 2 runs (14 atoms, 12 k-points, spin-polarised): 58 s to 5.5 min each on 4 vCPUs (AMD EPYC).", "PBEsol+U single point (14 atoms, 12 k-points, spin-polarised): 3.2 min on 16 vCPUs (Intel Xeon).", "PBEsol+U single point (14 atoms, 12 k-points, spin-polarised): 17 s on 4 vCPUs (AMD EPYC).", "PBEsol+U search for the lowest filling of the orbitals (14 atoms, 12 k-points, spin-polarised, light settings): 3.0 min on 4 vCPUs (AMD EPYC).", "Together these used 30 vCPU-hours."]}}